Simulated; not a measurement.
{"formula": "BiScO4", "space_group": "Cmmm", "property": "point defect", "of": {"defect": "O vacancy", "site": ["O", "4g", 0.3059, 0, 0]}, "method": {"name": "DD-RSH-CAM supercell at one k-point, with the atoms held where r²SCAN left them after a search in PBEsol, and corrected for its size", "program": "VASP 6.6.1, with our DFT code for the band gap and the permittivities, and pydefect 0.10.1 for the correction", "known_error": "Seven anion vacancies' levels were 0.2 eV from measured ones on average."}, "caution": "Some of these results are doubtful; see the notes after them.", "structure": {"cell": {"a": 6.735, "b": 6.992, "c": 3.282}, "sites": [["Bi", "2a", 0, 0, 0], ["Sc", "2c", 0.5, 0, 0.5], ["O", "4g", 0.3059, 0, 0], ["O", "4j", 0, 0.1952, 0.5]], "relaxed_in": "r²SCAN", "starting_structure": "a calculated one from the Alexandria database"}, "values": {"host_band_gap_eV": 2.66, "stable_charges": [2, 1, 0], "further_charges_may_be_stable": true, "transition_levels": [{"charges": "+2/+1", "above_valence_band_eV": 1.87, "below_conduction_band_eV": 0.78}, {"charges": "+1/0", "above_valence_band_eV": 1.99, "below_conduction_band_eV": 0.67}]}, "ground_state": {"method": "r²SCAN", "program": "our DFT code", "energy_above_hull_meV_per_atom": 22, "magnetic_order": "none"}, "notes_on_the_results": {"notes": ["Charges from +2 to 0 were calculated, in a supercell of 72 atoms whose images lie 9.7 Å apart. There, at one mean-value k-point, away from Γ, VASP relaxed seven defect structures with PBEsol, and then, with r²SCAN, the best at each charge that the defect held. A relaxation stops, often at its first step in the second functional, once it is predicted to gain under 4 meV more in the first or 8 meV in the second, and that gain is counted. One that runs out of steps may have up to 50 meV left. The size correction (after Kumagai and Oba) uses a static permittivity of 16.5 to 17.6 by axis. Of two sites it is on the one that is lowest at a charge of +2, by 0.25 eV in PBEsol. Its other charges were started only there, and on another site its levels may differ.", "VASP then ran DD-RSH-CAM on three of the defect's structures and on the perfect cell, with the atoms held. Those are the states that were stable in r²SCAN or might become so, and the hybrid hasn't tested any other charge. The valence-band top is the perfect cell's highest level, moved by r²SCAN's step from its k-point to the true top, and the gap of 2.7 eV is DD-RSH-CAM's by our DFT code. These values leave out spin–orbit coupling, which widens the ground state's gap by 0.04 eV. DD-RSH-CAM's share of exact exchange falls from 100% at short range to 18% at long range, which is the inverse of the crystal's electronic permittivity, and is half way between at 0.3 Å.", "As the Fermi level rises through the gap, the defect's charge goes from +2 to +1, then 0. (+2/+1) lies 1.87 eV above the valence-band top and 0.78 eV below the conduction-band bottom. (+1/0) lies 1.99 eV above the valence-band top and 0.67 eV below the conduction-band bottom. No negative state was found to be stable in the gap.", "Counting from the valence-band top, the study from r²SCAN's energies, in HSE06's gap of 1.7 eV, has (+2/+1) at 1.21 eV; (+1/0) at 1.31 eV. That puts (+2/+1) 0.54 eV and (+1/0) 0.43 eV below HSE06's conduction-band bottom.", "At a charge of +2, its nearest Bi (at first 2.06 Å away) moves about 0.2 Å outwards, and its 2 nearest Sc (at first 2.10 Å away) move about 0.25 Å outwards. At a charge of +1, with one unpaired electron and 89% of the atoms' spin on four O and one Bi, its nearest Bi (at first 2.06 Å away) moves about 0.05 Å outwards, and its 2 nearest Sc (at first 2.10 Å away) move about 0.25 Å outwards. At a charge of 0, its nearest Bi (at first 2.06 Å away) moves about 0.2 Å inwards, and its 2 nearest Sc (at first 2.10 Å away) move about 0.25 Å outwards.", "At a charge of +2, DD-RSH-CAM leaves a force of 1.0 eV/Å, net of any in the perfect cell, on an atom, so that state might gain up to some tenths of an eV by relaxing.", "No run was made at a negative charge, since the search stops where PBEsol shows no level of the defect's own for more electrons, so such a state isn't ruled out. Not every starting structure settled in the search for a distortion that traps an electron at a charge of +2, so a lower state at a charge of +1 may have been missed.", "The charge +1 is stable by only 0.06 eV, which is within this method's error, so it may not be stable at all. In our tests on nine oxides of Zn, Cd or main-group metals, DD-RSH-CAM's gap was always wider than the measured one, by 0.7 eV on average. So this gap may be too wide, and levels may lie nearer one edge or both than is given.", "The remaining notes are on the crystal's structure and ground state.", "At its size, the gap in r²SCAN is typically 20 to 40% too narrow, by our tests, and can be under half the real one."]}, "run_times": {"this_property": ["Our DFT code, r²SCAN DFPT permittivity and Born charges with their ground state (6 atoms, 512 k-points, further k-points of its own for the field's response): 32 s on 16 vCPUs (AMD EPYC).", "Our DFT code, RPA@r²SCAN dielectric matrix at one q-point with its ground state (6 atoms, 8 k-points, 694 empty bands, 150 eV screening cutoff): 9 s on 4 vCPUs (AMD EPYC).", "Our DFT code, DD-RSH-CAM single point (6 atoms, 216 k-points): 24 s on 16 vCPUs (AMD EPYC).", "Our DFT code, DD-RSH-CAM's screened stand-in single point with band energies (6 atoms, 216 k-points, bands at 1 k-point): 29 s on 16 vCPUs (AMD EPYC).", "Our DFT code, r²SCAN single point (6 atoms, 128 k-points): 5 s on 4 vCPUs (AMD EPYC).", "Our DFT code, HSE06 single point with band energies (6 atoms, 216 k-points, bands at 1 k-point): 31 s on 16 vCPUs (AMD EPYC).", "Our DFT code, r²SCAN single point with band energies (6 atoms, 216 k-points, bands at 4 k-points): 6 s on 4 vCPUs (AMD EPYC).", "Our DFT code, r²SCAN DFPT Γ-point phonons, permittivity and Born charges with their ground state (6 atoms, 512 k-points, further k-points of its own for the field's response): 42 s on 16 vCPUs (AMD EPYC).", "pydefect, finite-size charge corrections, 9 runs: 2 s each on 4 vCPUs, summing to 18 s.", "Its runs, timed or not, include those on the perfect crystal, and the semilocal search for the defect's structures."]}}